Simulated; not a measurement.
{"formula": "K2Ag2HgCl6", "space_group": "C2/m", "property": "effective masses", "method": {"name": "r²SCAN+rVV10 without spin–orbit coupling or phonons, as the bare bands' conductivity masses, averaged over each edge's carriers at 300 K", "program": "The DFT code and BoltzTraP2 26.3.1", "known_error": "We have no test on bands as narrow as its holes', whose masses depend strongly on the functional, and whose real carriers often hop as small polarons, while in our tests the electrons' masses of 12 semiconductors were 8% off HSE06's."}, "notes": ["A carrier's mass is the harmonic mean over directions.", "The distance to the next band is the least at one k-point, among the states within 0.1 eV of the edge.", "Coordinates of k are in the reciprocal axes of the conventional cell.", "The remaining notes are on the crystal's structure and ground state.", "r²SCAN+rVV10 puts Cu's and Ag's filled d levels too high, so such a compound's gap is typically 1 to 2 eV too narrow, and can close."], "caution": "Some of these results are doubtful; see the notes after them.", "structure": {"cell": {"a": 7.336, "b": 12.867, "c": 6.475, "beta": 109.03}, "sites": [["K", "4g", 0, 0.3385, 0], ["Ag", "4h", 0, 0.1862, 0.5], ["Hg", "2a", 0, 0, 0], ["Cl", "4i", 0.196, 0, 0.7593], ["Cl", "8j", 0.2321, 0.1618, 0.2765]], "relaxed_in": "r²SCAN+rVV10", "starting_structure": "a calculated one from the Alexandria database"}, "values": {"electron_mass_mₑ": 0.66, "electron_masses_by_direction_mₑ": {"at 6° from a": 0.62, "at 6° from the normal to the ab plane": 0.65, "along b": 0.72}, "electron_density_of_states_mass_mₑ": 0.63, "effective_density_of_conduction_states_at_300_K_per_cm3": 1.3e+19, "conduction_bottom_at": "Γ", "distance_to_the_next_conduction_band_eV": 2.08, "hole_mass_mₑ": 3.7, "hole_masses_by_direction_mₑ": {"at 12° from c": 2.5, "along b": 4.1, "at 12° from the normal to the bc plane": 6.1}, "hole_density_of_states_mass_mₑ": 5.2, "effective_density_of_valence_states_at_300_K_per_cm3": 3e+20, "valence_top_at": "zone-boundary point k = (0, 1, 0.5)", "distance_to_the_next_valence_band_eV": 0.0}, "ground_state": {"method": "r²SCAN+rVV10", "program": "dft", "energy_above_hull_meV_per_atom": 45, "magnetic_order": "none"}, "notes_on_the_results": {"notes": ["HSE06 puts the valence top at zone-boundary point k = (0, 0, 0.5), so the holes' masses may differ from these."]}, "run_times": {"this_property": ["r²SCAN+rVV10 single point with band energies, 5 runs (11 atoms, 36 k-points): from 9 s (bands at 64 k-points) to 20 s (bands at 320 k-points) on 16 vCPUs (Intel Xeon), summing to 74 s.", "BoltzTraP2, band interpolation and Boltzmann transport (11 atoms, 4 bands, 583 irreducible k-points): 5 s on 4 vCPUs (AMD EPYC).", "Together these used 20 vCPU-minutes."]}}